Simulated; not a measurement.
{"material": "amorphous SiO₂/largely crystalline HfO₂ with an oxide layer of 75% Ge and 25% Zr", "family": "dipole layers between amorphous silica and largely crystalline hafnia", "design": {"dopant": "Zr", "codopant": "Ge", "share": 75}, "added_cations_1e14_per_cm2": {"Ge": 5.44, "Zr": 1.81}, "method": "Learned potentials made this structure. NEP89 quenched the two films, and PET-MAD relaxed them, and then, with every mass set to 25 u, melted the middle of the stack at 5000 K, held it at 3200 K for 4.5 ps, cooled it to 1400 K in 9 ps and then to 100 K, and relaxed it. r²SCAN at 500 eV (PAW, Γ point, dipole correction) then relaxed it for up to 12 steps, towards 0.12 eV/Å. Atoms tagged 0 stayed where the potentials put them, and those tagged 2 moved as one body. The undoped stacks' and crystalline oxides' values were calculated beforehand in the DFT code, with the same PAW files. A threshold shift is the vacuum step of a blank, which is the same stack with a layer of HfO₂, less this stack's.", "check_against_measurements": "This method missed its check: for six elements, differences between mean shifts were 0.32 V off, where 0.25 was allowed and predicting no change gives 0.44. That supports a large change's direction, and not its size. The other quantities are unchecked. No measured shift was compared for Ge. No measured shift was compared for Zr.", "limits": "There is no silicon channel, gate metal or fixed charge, and the layer was put at the interface by hand. The potentials have no explicit long-range electrostatics. PET-MAD's energies favour large dipoles more than r²SCAN's do, so it probably exaggerates differences between layers. The slab's free faces can set its gap. The melt's height is fixed by an assumed volume for each oxide, which the added thickness mostly repeats.", "note": "This is one small glass. Its step scatters from glass to glass by 0.6 to 1.2 V, depending on the layer, so only the mean of many is a prediction. A state's shares are as the DFT code divides it among the atoms, and another division would give other shares.", "zero_of_the_shifts": "The blank only adds HfO₂ to HfO₂, which should shift nothing, yet its vacuum step lies 0.26 ± 0.05 V from that of the stack with no layer, for an unknown cause. So the zero of these shifts is unsure by about that much, and those from the blank were mostly more negative than the measured ones. This layer's mean shift is negative from the blank and positive from the stack with no layer, so the calculation doesn't show which way it moves a threshold.", "threshold_shift_of_all_cells_V": {"mean": -0.076, "standard_error": 0.07, "cells": 124, "mean_from_the_stack_with_no_layer": 0.179}, "r2SCAN": {"vacuum_step_hafnia_less_silica_eV": -2.483, "slab_gap_eV": 3.174, "highest_filled_state_shares": {"Si": 0.03, "O": 0.95, "Hf": 0.0, "Zr": 0.01, "Ge": 0.0}, "lowest_empty_state_shares": {"Si": 0.0, "O": 0.52, "Hf": 0.25, "Zr": 0.0, "Ge": 0.23}, "threshold_shift_V": 0.857, "largest_force_left_eV_per_angstrom": 0.201, "dopants": {"Ge": {"effective_coordination_number": 4.26, "oxygen_bond_angstrom": 1.778, "share_of_its_oxygens_on_Si": 0.38, "share_of_its_oxygens_on_Hf": 0.5}, "Zr": {"effective_coordination_number": 4.43, "oxygen_bond_angstrom": 2.035, "share_of_its_oxygens_on_Si": 0.44, "share_of_its_oxygens_on_Hf": 0.33}}, "Si_O_Si_bridges": 41, "oxygens_on_one_Si": 14, "O_O_bonds": 0}, "structure_from_the_learned_potentials": {"cell_angstrom": [10.5, 10.5, 29.0], "elements": "Si Si O O Si O O Si O Si Si Si O O O O Si Si O O O O Si O O O O O Si O Si O O O O O Si O Si O Si O O O O O O O O O Si O Si Si Si Si O Si O O O O O Si Si O O O O O O Si O O O O O O Hf O O O O O Hf O O Hf O Hf O O Hf O O O Hf Hf O Hf Hf O O Hf O O O O Hf Hf O Hf Hf Hf O O O O Hf O O O O O O O Hf O Hf Hf O O Hf O O O O Hf Hf Hf O Hf O O O O O O O O Zr O O Zr Ge O Ge O Ge O O Ge O Ge O O O Ge", "tags": "100111101110010111010010101001011010100111000111111010001110000100111010112212212112222221111121121222211212222121211112221111112122212121211122111111111111111111111111", "positions_angstrom": [[8.61, 5.618, 14.241], [10.06, 7.42, 6.242], [2.42, 7.739, 7.38], [3.885, 4.156, 12.271], [0.315, 8.676, 11.344], [0.718, 3.52, 9.422], [5.986, 3.788, 9.905], [6.4, 3.985, 6.788], [5.078, 10.193, 10.245], [2.726, 3.316, 12.944], [8.187, 1.892, 11.58], [7.18, 6.887, 5.935], [9.618, 8.591, 7.293], [4.806, 2.053, 11.104], [2.889, 2.609, 8.304], [3.507, 7.674, 9.528], [0.895, 4.397, 10.787], [7.498, 4.21, 9.629], [6.654, 5.325, 5.845], [10.021, 4.908, 11.396], [2.307, 5.9, 5.584], [6.117, 7.909, 5.205], [5.087, 3.68, 11.266], [0.992, 3.598, 6.778], [3.961, 4.779, 9.888], [8.722, 7.001, 5.376], [9.813, 7.492, 10.827], [6.251, 1.048, 8.352], [8.091, 9.01, 7.658], [3.412, 9.33, 14.809], [3.432, 8.661, 8.23], [2.548, 0.786, 10.458], [3.993, 6.656, 11.719], [0.709, 1.144, 8.226], [8.345, 3.078, 10.462], [4.889, 4.062, 7.358], [9.026, 6.157, 11.279], [2.571, 5.163, 8.059], [4.986, 8.916, 5.83], [1.733, 5.772, 10.531], [1.622, 0.159, 9.265], [0.645, 9.582, 9.983], [0.806, 8.001, 5.338], [0.138, 6.085, 7.002], [6.625, 2.439, 6.207], [3.828, 10.06, 12.484], [7.484, 0.693, 10.785], [5.225, 7.335, 13.995], [7.251, 1.93, 12.947], [7.943, 5.688, 10.155], [6.442, 7.543, 14.964], [2.778, 10.134, 8.223], [3.261, 6.284, 10.357], [1.266, 2.675, 8.113], [3.678, 4.028, 8.424], [6.469, 0.862, 6.727], [5.468, 3.25, 14.988], [4.025, 0.611, 11.172], [3.512, 1.177, 15.656], [7.447, 4.266, 7.987], [7.717, 10.283, 6.671], [4.834, 8.659, 7.436], [3.55, 8.438, 5.143], [6.548, 0.081, 9.642], [1.484, 5.181, 6.833], [7.299, 7.582, 7.421], [1.445, 3.475, 12.002], [7.538, 9.39, 9.123], [9.695, 1.626, 12.149], [5.354, 0.035, 5.802], [8.171, 4.06, 14.355], [2.321, 7.546, 5.765], [5.053, 1.001, 20.089], [6.105, 0.468, 16.386], [3.6, 4.415, 23.806], [6.045, 7.909, 23.853], [2.48, 4.224, 20.243], [6.364, 6.157, 22.041], [7.481, 0.909, 22.321], [0.06, 2.587, 18.178], [3.644, 6.154, 21.845], [3.208, 1.78, 12.947], [10.227, 7.673, 19.424], [8.898, 9.657, 21.844], [7.482, 4.408, 22.327], [8.852, 7.91, 23.802], [3.598, 0.91, 23.796], [2.233, 7.906, 22.323], [6.04, 0.905, 23.846], [8.774, 6.257, 19.688], [4.867, 7.018, 19.258], [2.343, 6.113, 18.816], [9.1, 2.666, 19.69], [2.609, 2.669, 18.105], [8.846, 0.911, 23.798], [1.743, 4.691, 16.56], [1.17, 0.967, 18.598], [10.146, 6.157, 23.43], [10.12, 4.638, 19.532], [2.233, 4.408, 22.327], [4.898, 9.655, 23.425], [6.363, 2.659, 22.039], [1.118, 9.658, 22.043], [7.887, 10.242, 15.909], [8.116, 10.1, 17.932], [6.044, 4.404, 23.857], [5.791, 7.924, 16.486], [8.892, 2.662, 21.845], [4.895, 6.156, 23.433], [2.23, 0.909, 22.326], [3.643, 2.665, 21.847], [3.845, 9.788, 19.785], [7.485, 7.907, 22.327], [4.275, 9.849, 16.557], [1.114, 6.157, 22.036], [1.224, 0.385, 14.083], [5.288, 9.663, 18.421], [0.261, 9.746, 18.16], [6.457, 0.903, 18.54], [8.85, 4.415, 23.803], [3.646, 9.655, 21.841], [1.113, 2.658, 22.036], [7.743, 0.89, 20.159], [7.622, 5.868, 18.12], [2.49, 8.28, 20.137], [7.646, 4.332, 20.209], [1.295, 4.3, 18.455], [9.888, 9.467, 12.441], [10.145, 9.657, 23.432], [3.909, 2.629, 19.725], [0.795, 7.905, 23.853], [0.789, 0.909, 23.855], [4.895, 2.658, 23.432], [7.709, 2.658, 18.209], [0.793, 4.405, 23.853], [2.497, 0.946, 20.181], [3.602, 7.908, 23.795], [9.162, 9.563, 19.635], [10.144, 2.658, 23.43], [6.487, 4.311, 18.445], [2.631, 3.659, 14.516], [1.479, 8.056, 18.273], [6.369, 9.656, 22.033], [8.892, 6.159, 21.845], [10.148, 5.64, 14.705], [2.778, 10.164, 17.997], [7.52, 6.366, 15.193], [6.27, 4.248, 12.289], [7.814, 8.012, 20.211], [0.624, 7.121, 16.78], [3.353, 7.781, 13.186], [9.209, 0.626, 14.825], [4.919, 4.461, 19.861], [3.792, 3.222, 16.031], [10.148, 0.428, 13.349], [8.42, 6.309, 12.782], [6.692, 3.389, 13.735], [7.334, 8.871, 14.709], [1.138, 6.021, 15.518], [3.35, 7.924, 17.142], [10.242, 0.884, 20.02], [3.708, 5.823, 19.962], [5.185, 2.568, 18.043], [2.969, 0.374, 13.966], [1.668, 8.238, 12.089], [2.337, 6.59, 14.438], [4.884, 5.155, 17.14], [4.726, 6.882, 17.462]]}, "structure_after_r2SCAN": {"cell_angstrom": [10.5, 10.5, 29.0], "elements": "Si Si O O Si O O Si O Si Si Si O O O O Si Si O O O O Si O O O O O Si O Si O O O O O Si O Si O Si O O O O O O O O O Si O Si Si Si Si O Si O O O O O Si Si O O O O O O Si O O O O O O Hf O O O O O Hf O O Hf O Hf O O Hf O O O Hf Hf O Hf Hf O O Hf O O O O Hf Hf O Hf Hf Hf O O O O Hf O O O O O O O Hf O Hf Hf O O Hf O O O O Hf Hf Hf O Hf O O O O O O O O Zr O O Zr Ge O Ge O Ge O O Ge O Ge O O O Ge", "tags": "100111101110010111010010101001011010100111000111111010001110000100111010112212212112222221111121121222211212222121211112221111112122212121211122111111111111111111111111", "positions_angstrom": [[8.393, 5.985, 13.953], [10.06, 7.42, 6.242], [2.42, 7.739, 7.38], [3.822, 4.159, 12.368], [0.124, 8.784, 11.238], [0.758, 3.521, 9.475], [5.866, 3.675, 9.858], [6.4, 3.985, 6.788], [5.093, 10.246, 10.262], [2.508, 3.606, 13.053], [8.207, 1.988, 11.505], [7.18, 6.887, 5.935], [9.618, 8.591, 7.293], [4.648, 2.115, 11.261], [2.889, 2.609, 8.304], [3.553, 7.7, 9.536], [0.756, 4.601, 10.72], [7.348, 4.24, 9.605], [6.654, 5.325, 5.845], [9.813, 5.132, 11.119], [2.307, 5.9, 5.584], [6.117, 7.909, 5.205], [4.938, 3.752, 11.242], [0.992, 3.598, 6.778], [3.884, 4.778, 9.957], [8.722, 7.001, 5.376], [9.605, 7.666, 10.634], [6.251, 1.048, 8.352], [8.091, 9.01, 7.658], [3.265, 9.524, 14.734], [3.432, 8.661, 8.23], [2.517, 0.817, 10.397], [3.742, 6.663, 11.776], [0.709, 1.144, 8.226], [8.294, 3.186, 10.417], [4.889, 4.062, 7.358], [8.774, 6.346, 11.044], [2.571, 5.163, 8.059], [4.986, 8.916, 5.83], [1.597, 5.939, 10.317], [1.6, 0.166, 9.226], [0.558, 9.653, 9.907], [0.806, 8.001, 5.338], [0.138, 6.085, 7.002], [6.625, 2.439, 6.207], [3.71, 10.322, 12.484], [7.502, 0.758, 10.762], [5.079, 7.7, 13.8], [7.288, 2.099, 12.87], [7.648, 5.789, 10.021], [6.277, 7.808, 14.792], [2.778, 10.134, 8.223], [3.155, 6.339, 10.343], [1.266, 2.675, 8.113], [3.678, 4.028, 8.424], [6.469, 0.862, 6.727], [5.636, 3.424, 14.888], [3.99, 0.665, 11.083], [3.463, 1.396, 15.481], [7.447, 4.266, 7.987], [7.717, 10.283, 6.671], [4.834, 8.659, 7.436], [3.55, 8.438, 5.143], [6.573, 0.102, 9.64], [1.484, 5.181, 6.833], [7.299, 7.582, 7.421], [1.258, 4.073, 12.168], [7.541, 9.398, 9.128], [9.728, 1.742, 12.059], [5.354, 0.035, 5.802], [8.257, 4.37, 14.079], [2.321, 7.546, 5.765], [4.863, 1.372, 19.904], [5.981, 0.748, 16.251], [3.414, 4.791, 23.635], [5.859, 8.285, 23.682], [2.292, 4.635, 20.082], [6.179, 6.534, 21.87], [7.296, 1.286, 22.15], [-0.165, 2.916, 18.004], [3.458, 6.53, 21.674], [2.46, 2.01, 12.971], [10.063, 7.983, 19.193], [8.713, 10.033, 21.673], [7.296, 4.785, 22.156], [8.667, 8.286, 23.631], [3.413, 1.286, 23.625], [2.047, 8.283, 22.152], [5.854, 1.281, 23.675], [8.608, 6.614, 19.515], [4.708, 7.264, 19.074], [2.161, 6.428, 18.519], [8.926, 3.028, 19.528], [2.416, 3.082, 17.909], [8.66, 1.288, 23.627], [0.753, 5.24, 16.418], [0.99, 1.344, 18.428], [9.961, 6.533, 23.259], [9.932, 4.96, 19.412], [2.047, 4.785, 22.156], [4.712, 10.031, 23.254], [6.178, 3.036, 21.868], [0.933, 10.034, 21.872], [7.752, 10.49, 15.774], [7.966, 10.425, 17.804], [5.858, 4.78, 23.686], [5.63, 8.191, 16.317], [8.706, 3.039, 21.674], [4.71, 6.532, 23.262], [2.044, 1.285, 22.155], [3.457, 3.041, 21.676], [3.658, 10.15, 19.615], [7.299, 8.283, 22.156], [4.151, 10.098, 16.409], [0.928, 6.533, 21.865], [1.044, 0.176, 14.119], [5.138, 9.969, 18.31], [0.099, 10.116, 18.082], [6.293, 1.219, 18.385], [8.665, 4.791, 23.632], [3.46, 10.031, 21.67], [0.927, 3.034, 21.865], [7.569, 1.229, 20.002], [7.465, 6.211, 17.947], [2.346, 8.596, 19.973], [7.452, 4.713, 20.052], [1.028, 4.647, 18.209], [9.699, 9.591, 12.324], [9.96, 10.033, 23.261], [3.702, 2.991, 19.542], [0.609, 8.281, 23.682], [0.603, 1.285, 23.684], [4.709, 3.034, 23.261], [7.514, 3.008, 18.072], [0.608, 4.781, 23.682], [2.307, 1.327, 20.012], [3.416, 8.284, 23.624], [9.007, 9.923, 19.487], [9.958, 3.034, 23.259], [6.324, 4.672, 18.296], [2.634, 3.973, 14.653], [1.318, 8.434, 18.062], [6.183, 10.032, 21.862], [8.706, 6.536, 21.674], [9.88, 6.469, 14.293], [2.614, 10.507, 17.832], [7.22, 6.513, 14.958], [6.176, 4.402, 12.153], [7.664, 8.373, 20.052], [0.461, 7.934, 16.393], [3.152, 7.977, 13.114], [9.084, 0.845, 14.701], [4.727, 4.782, 19.685], [3.987, 3.357, 15.906], [10.064, 0.51, 13.27], [8.07, 6.569, 12.487], [6.775, 3.608, 13.563], [7.281, 9.067, 14.606], [0.763, 6.6, 15.311], [3.213, 8.242, 17.032], [10.076, 1.274, 19.881], [3.476, 6.146, 19.766], [5.009, 2.883, 17.858], [2.749, 0.57, 13.894], [1.478, 8.356, 11.999], [2.206, 6.81, 14.415], [4.737, 5.432, 16.953], [4.551, 7.152, 17.287]]}, "run_times": ["melt and quench of 2 cells with the learned potential PET-MAD, 64 runs (168 atoms): 2,061 to 5,232 s each on 4 vCPUs (AMD EPYC, Intel Xeon).", "r²SCAN relaxation, 128 runs (168 atoms): 105 to 713 s each on 16 vCPUs (AMD EPYC, Intel Xeon).", "HSE06 single point, 3 runs (168 atoms): 410 to 518 s each on 16 vCPUs (AMD EPYC)."]}